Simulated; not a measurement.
{"material": "amorphous Hf₃₃Al₃₀Y₂₄Ta₁₃ oxide", "nominal_atomic_percent": {"Al": 10.73, "Hf": 11.81, "O": 64.22, "Ta": 4.65, "Y": 8.59}, "how_its_cells_were_made": "The learned potential PET-MAD-S 1.6 cooled 6 melts of about 100 atoms (starting temperature 4300 to 4500 K) at 94 to 99 K/ps, with its pressure corrected to DFT's, to 45% of their starting temperature, and then to 300 K in a few ps. VASP, in r²SCAN+rVV10 without spin, then relaxed each glass's atoms and volume at 0 K. Springs kept the hot anions from pairing. So fast a quench leaves more disorder than a real glass has, and the composition may really crystallise or unmix.", "cell": "Number 1 of 6. One cell's values scatter about the glass's.", "atoms_in_the_cell": {"Al": 11, "Hf": 12, "O": 65, "Ta": 5, "Y": 8}, "structure": {"method": "A learned potential's quench, last relaxed in r²SCAN+rVV10 by our DFT code.", "cubic_cell_side_angstrom": 10.848, "positions_angstrom": {"Al": [[6.48, 3.21, 6.59], [5.6, 9.57, 4.7], [6.04, 8.38, 7.42], [7.45, 5.66, 7.17], [7.58, 4.66, 0.62], [2.3, 2.84, 0.28], [2.46, 4.58, 4.63], [5.18, 6.32, 5.84], [10.74, 9.67, 8.33], [0.93, 4.18, 9.34], [9.4, 9.62, 0.33]], "Hf": [[10.23, 4.62, 5.05], [9.71, 6.68, 9.73], [4.02, 1.73, 5.97], [3.52, 7.39, 3.74], [9.27, 1.14, 5.68], [7.26, 5.52, 3.95], [9.06, 7.3, 2.11], [9.09, 7.99, 6.12], [8.59, 10.15, 3.19], [0.72, 9.03, 3.83], [4.5, 0.1, 9.69], [8.79, 3.39, 8.54]], "O": [[8.52, 0.13, 1.17], [5.86, 6.61, 7.55], [7.47, 8.67, 2.35], [6.48, 10.47, 10.44], [1.9, 1.94, 1.82], [3.4, 6.05, 5.5], [0.88, 4.2, 3.58], [1.64, 7.53, 2.83], [4.23, 10.76, 1.16], [1.86, 10.55, 3.12], [8.62, 8.03, 0.04], [5.44, 1.92, 10.28], [4.58, 10.78, 5.42], [2.54, 3.44, 9.16], [8.38, 1.28, 3.77], [0.88, 3.88, 0.22], [7.64, 3.03, 1.37], [4.67, 9.02, 3.3], [0.4, 5.68, 8.73], [5.87, 4.84, 0.15], [5.44, 6.49, 3.99], [2.24, 6.68, 10.81], [2.21, 8.49, 5.12], [3.14, 2.94, 4.61], [3.72, 0.87, 7.96], [10.28, 6.3, 0.9], [8.71, 4.76, 10.11], [7.68, 9.01, 7.27], [8.88, 4.41, 6.75], [10.15, 9.18, 1.92], [7.43, 5.94, 1.85], [3.18, 5.34, 3.07], [6.25, 4.8, 5.79], [4.84, 3.02, 7.25], [3.93, 9.03, 10.27], [7.77, 1.91, 7.02], [6.86, 4.17, 8.2], [1.52, 9.63, 0.42], [7.63, 6.71, 5.56], [9.56, 8.4, 4.11], [8.12, 1.86, 9.76], [8.64, 6.74, 8.03], [9.3, 5.84, 3.54], [9.92, 0.22, 7.29], [10.82, 8.64, 6.89], [2.08, 0.95, 6.03], [5.81, 4.08, 2.96], [8.16, 3.71, 4.2], [3.56, 4.01, 0.78], [1.29, 4.63, 6.0], [4.49, 6.98, 1.58], [10.74, 2.93, 8.62], [2.6, 1.18, 10.4], [6.26, 1.06, 2.24], [7.31, 9.94, 4.75], [10.38, 10.78, 4.38], [10.38, 6.46, 5.77], [1.58, 10.18, 8.51], [5.97, 2.22, 5.04], [10.51, 2.54, 5.41], [2.77, 7.81, 8.12], [5.33, 9.79, 8.17], [0.22, 8.19, 9.46], [5.08, 8.27, 5.88], [9.57, 10.24, 9.58]], "Ta": [[2.19, 8.24, 9.91], [2.42, 0.12, 1.32], [7.1, 1.33, 0.46], [6.9, 2.45, 3.41], [4.73, 5.14, 1.76]], "Y": [[4.8, 3.8, 9.3], [3.15, 9.68, 6.84], [1.36, 6.64, 6.88], [1.26, 5.49, 1.69], [5.55, 8.89, 1.27], [1.27, 1.8, 4.04], [7.8, 10.84, 8.43], [1.53, 1.46, 8.15]]}}, "density": {"method": "The volume that VASP's r²SCAN+rVV10 gave after the learned potential's quench.", "known_error": "It was 4% from the measured density (root mean square) in 45 oxide glasses and dense films.", "g_per_cm3": 6.63}, "thermal_conductivity": {"method": "Calculated by the harmonic theory of Allen and Feldman, in r²SCAN+rVV10 without spin, by our plane-wave PAW DFT code. That relaxed the cell's atoms again at its volume, to 0.003 eV/Å, and found its force constants by perturbation theory, at 500 eV and Γ. They were interpolated to 4×4×4 wavevectors, with the long-ranged forces of the Born charges. A mode's diffusivity sums its couplings to the others by the heat flux, and we gave that sum's delta function a Gaussian's standard deviation of 1.2 meV, which is four spacings of the lower half of the modes. The modes have Bose–Einstein statistics, and the structure is frozen at every temperature. Anharmonicity, the long free paths of sound waves, any electrons' heat and a film's interfaces are left out.", "known_error": "It usually reads low, and it failed its check on films. For about 55 bulk oxide glasses at room temperature, it gave a median 0.8 of the measured value, and 0.65 to 1.1 for eight in ten. About a quarter of those were measured as diffusivities, which we multiplied by our own heat capacities. For 19 oxide and nitride films the median was 0.8 too, but that range was 0.5 to 1.6, and it predicted the changes between one laboratory's films no better than assuming none. In–Zn and In–Ga–Zn oxides read 0.45 to 0.75, and no oxide of Hf or Zr could be checked. Other temperatures are nearly unchecked, and the cold values can be much lower still, as Si₃N₄'s was at 100 K.", "at_300_k_w_per_m_k": 0.793, "along_x_y_and_z_at_300_k_w_per_m_k": [0.731, 0.831, 0.817], "by_temperature_w_per_m_k": {"100 K": 0.371, "150 K": 0.523, "200 K": 0.641, "250 K": 0.729, "300 K": 0.793, "400 K": 0.876, "500 K": 0.922, "600 K": 0.951}}, "dielectric_response": {"method": "Perturbation theory in r²SCAN+rVV10 by our DFT code, on a shifted 2×2×2 mesh, with the ions' part from the harmonic modes at Γ. One soft mode can dominate that part in a cell.", "known_error": "These weren't themselves checked against measurements. In 356 oxide cells both constants were a median 2% above those of a method in VASP, whose static constant erred by about 25% against measured oxides. That one was 1.6 to 1.8 times too high for five of nine films with much La or Zr, and only 0.4 to 0.6 of the four highest measured constants, those of Nb₂O₅, SrTa₂O₆, LaLuO₃ and a bismuth borate.", "electronic_dielectric_constant": 3.8, "static_dielectric_constant": 15.9, "mean_born_charges_e": {"Al": 2.91, "Hf": 4.8, "O": -2.29, "Ta": 5.64, "Y": 3.86}}, "run_times": ["r²SCAN+rVV10 relaxation, perturbation theory with a field and Allen–Feldman sums in our DFT code (101 atoms): 699 s on 16 vCPUs (AMD EPYC)."]}